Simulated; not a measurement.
{"formula": "Gd2Pd6Si", "space_group": "R-3m", "property": "optical response and colour of a metal", "method": {"name": "r²SCAN", "program": "dft", "known_error": "In our tests on 21 metals, its reflectance near 633 nm missed the measured one by 4 percentage points in the median, but by 19 to 28 in copper, TiN and AuAl₂, and in an earlier test by 38 in VN."}, "notes": ["The spectrum is that of independent particles, without local fields or spin–orbit coupling. The free electrons' damping isn't calculated, but taken as 0.1 eV. The transitions between bands are smeared by 0.1 eV, and their lifetimes, which would smooth peaks and dips, are left out.", "A reflectance is a flat surface's at normal incidence, and the colour is that of its mirror reflection in daylight. They and ε are means over polarisations. The film is free-standing and has that mean ε, and the sunlight is AM1.5G. The sphere is far smaller than the wavelength, and a value for a range is a mean over photon energy.", "These are the figures of the magnetic order that is given, and can change much with that order. The plasma energy and colour can be far off if the moments are false. r²SCAN misplaces the f levels of Gd, so the transitions from or to them are unreliable.", "The lowest plasmon is taken as the first energy at which ε₁ rises through zero with an ε₂ under 2, or under 5 if that zero is sharp. The strongest peak of energy loss can lie far higher. Over 8 eV ε₁ often grazes zero, so the plasmon can be many eV wide, and another zero could have counted. Its energy hasn't been tested against measurement.", "The remaining notes are on the crystal's structure and ground state.", "r²SCAN can choose the wrong magnetic order in a metal."], "caution": "The crystal's structure or ground state is in some doubt; see the notes after the results.", "values": {"unscreened_plasma_energy_of_free_electrons_eV": 4.25, "least_unscreened_plasma_energy_over_polarisations_eV": 3.47, "polarisation_of_plasmon_and_onset": "along c", "lowest_plasmon_eV": 10.81, "interband_onset_eV": null, "reflectance_percent": {"450 nm": 51, "550 nm": 55, "633 nm": 53, "650 nm": 53}, "permittivity_at_633_nm": {"ε1": 3.6, "ε2": 21}, "interband_ε2": {"0.5 eV": 70, "0.75 eV": 32, "1 eV": 22, "1.25 eV": 18, "1.5 eV": 16, "2 eV": 20, "3 eV": 13, "5 eV": 7.2}, "colour_CIELAB": {"L*": 79, "a*": -3, "b*": 3, "C*": 4}, "sunlight_absorbed_by_an_opaque_piece_percent": 43, "daylight_through_a_10_nm_film_percent": 23, "width_of_hyperbolic_range_eV": 0.0, "absorption_of_a_small_sphere_in_water_um2_per_um3": {"400 to 700 nm": 16, "700 to 1350 nm": 6.3}, "mean_interband_ε2_from_800_to_2500_nm": 28}, "structure": {"cell": {"a": 5.709, "c": 16.902}, "sites": [["Gd", "6c", 0, 0, 0.2702], ["Pd", "18h", 0.164, 0.836, 0.5664], ["Si", "3a", 0, 0, 0]], "relaxed_in": "r²SCAN", "starting_structure": "a guess, made by putting other elements into another crystal's structure, and relaxing or resizing it with learned potentials"}, "ground_state": {"method": "r²SCAN", "program": "dft", "energy_above_hull_meV_per_atom": 0, "magnetic_order": "ferromagnetic", "kind_of_order_is_decided_in_this_method": false}, "notes_on_the_results": {"notes": ["The free electrons' plasma energy is 4.25 eV (3.5 across c and 5.5 along c). The plasmon is given for light polarised along c, where the crystal conducts best. That polarisation's ε₁ first rises through zero at 9.30 eV, but with an ε₂ of 2.6 that is too damped to count as a plasmon. With such a loss a zero counts only if its width is under a fifth of its energy, and this one's width is more than that energy. The lowest zero that is sharp, or has little loss, is the plasmon at 10.81 eV.", "Up to 8 eV, the mean ε₂ of the transitions between bands has a local peak of 20 at 2.0 eV. For light polarised along c, the ε₂ of the transitions between bands is already over 1 at 0.3 eV, the lowest energy that is looked at, so no onset is given. A clear window, in which it stays under 1 just above the plasmon, is looked for only where the plasmon lies under 5 eV.", "At 633 nm, by axis, ε is 8.5 + 21i across c and −6.1 + 20i along c. Depending on the polarisation, it reflects 50% across c and 60% along c, a contrast of 10 points.", "The absorption of a small sphere of it in water has no strong, clear peak between 0.5 and 5 eV, but rises to 69 μm² per μm³ by 5 eV. The sphere's plasmon needs ε₁ near −3.5 and a small ε₂.", "From 1.16 eV to 2.53 eV, ε₁ is negative for one polarisation and positive for another. But to count as hyperbolic it has to be larger in size than ε₂ in both, and no such range is 0.05 eV wide. Within that stretch it comes nearest at 1.50 eV, where ε is 6.2 + 17i across c and −6.5 + 16i along c.", "The remaining notes are on the crystal's structure and ground state.", "The magnetic order is undecided, since the lowest states are too close to rank with confidence."]}, "run_times": {"this_property": ["r²SCAN single point with independent-particle optics (9 atoms, 675 k-points, 184 bands, k·p interpolation between the k-points, spin-polarised): 1.9 min on 16 vCPUs (Intel Xeon)."]}}